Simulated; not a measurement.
{"formula": "Mg(BF4)2", "space_group": "C2/m", "property": "dielectric response", "method": {"name": "r²SCAN perturbation theory for the field, and r²SCAN+rVV10 finite displacements for the vibrations, at 0 K", "program": "dft", "known_error": "In our tests against measurements, in r²SCAN, electronic permittivities of main-group and closed-shell compounds were typically 4% too high (65 crystals), and static ones under 20 were 4% off (85, mostly measured at room temperature)."}, "notes": ["The indices and the reflectance, at normal incidence, hold well below the gap and above the vibrations, and the polarisability is by Clausius and Mossotti's relation. A single permittivity is a mean over directions, and the single index and the reflectance follow from the mean electronic permittivity. The principal indices are listed lowest first, and the birefringence is their spread.", "Tensors have x along a and y in the plane of a and b, and a Born tensor is that of the atom at its site's listed position, with a row for each direction of the field. An element's sites are numbered in the structure's order.", "The listed frequencies are harmonic, at Γ and transverse, with each degenerate set given once. Stability away from Γ wasn't calculated.", "The remaining notes are on the crystal's structure and ground state.", "The gap of a halide in r²SCAN+rVV10 is typically 25 to 35% too narrow, by our tests."], "structure": {"cell": {"a": 8.75, "b": 5.094, "c": 5.433, "beta": 89.83}, "sites": [["Mg", "2a", 0, 0, 0], ["B", "4i", 0.3407, 0, 0.2979], ["F", "4i", 0.2017, 0, 0.1639], ["F", "4i", 0.3171, 0, 0.543], ["F", "8j", 0.0748, 0.2758, 0.777]], "relaxed_in": "r²SCAN+rVV10", "starting_structure": "a calculated one, made by putting other elements into a structure from the Materials Project or the Crystallography Open Database and relaxing it with the learned potential PET-OMat"}, "values": {"static_permittivity": 3.57, "electronic_permittivity": 1.82, "ionic_permittivity": 1.75, "refractive_index": 1.35, "principal_refractive_indices": [1.349, 1.351, 1.351], "birefringence": 0.002, "reflectance_below_the_gap": 0.022, "electronic_polarisability_Å3_per_formula_unit": 6.23, "static_permittivity_tensor": [[3.82, 0, 0.06], [0, 3.77, 0], [0.06, 0, 3.12]], "electronic_permittivity_tensor": [[1.83, 0, 0], [0, 1.83, 0], [0, 0, 1.82]], "born_charges_e": [{"site": "Mg", "mean": 2.19, "tensor": [[2.24, 0, -0.06], [0, 2.24, 0], [0.04, 0, 2.08]]}, {"site": "B", "mean": 2.39, "tensor": [[2.4, 0, 0.04], [0, 2.4, 0], [-0.02, 0, 2.38]]}, {"site": "F1", "mean": -0.91, "tensor": [[-1.35, 0, -0.46], [0, -0.57, 0], [-0.44, 0, -0.81]]}, {"site": "F2", "mean": -0.78, "tensor": [[-0.58, 0, 0.08], [0, -0.57, 0], [0.1, 0, -1.18]]}, {"site": "F3", "mean": -0.9, "tensor": [[-0.8, -0.38, 0.18], [-0.38, -1.19, 0.31], [0.16, 0.29, -0.72]]}], "infrared_active_frequencies_cm-1": [118, 131, 144, 311, 317, 349, 353, 362, 501, 571, 573, 803, 953, 966, 1207], "permittivity_that_each_adds": [0.02, 0.02, 0.02, 0.46, 0.29, 0.23, 0.04, 0.11, 0.01, 0.01, 0.01, 0.03, 0.2, 0.19, 0.11], "other_optical_frequencies_cm-1": [41, 48, 78, 183, 201, 203, 349, 361, 507, 546, 551, 815, 936, 949, 1230], "highest_polar_longitudinal_frequency_cm-1": 1320}, "ground_state": {"method": "r²SCAN+rVV10", "program": "dft", "energy_above_hull_meV_per_atom": 0, "magnetic_order": "none"}, "notes_on_the_results": {"notes": ["Light that passes straight through the layers has indices of 1.351 and 1.351, which differ by 0.000.", "For a field straight across the layers the static permittivity is 3.12. Of the 1.75 that the ions add to the mean permittivity, 0.46 comes from the vibration at 311 cm⁻¹ (kinetic energy 78% Mg and 22% F), 0.29 from that at 317 cm⁻¹ (55% Mg and 45% F) and 0.23 from that at 349 cm⁻¹ (70% Mg and 30% F). The polar vibrations' mean frequency, weighted by what each adds and taken over inverse squares, is 386 cm⁻¹. That leaves out those under 311 cm⁻¹, which together add only 0.05.", "The lowest optical vibration's kinetic energy is 97% F, and the highest one's 77% B and 23% F.", "The structure's symmetry forbids piezoelectricity."]}, "run_times": {"this_property": ["r²SCAN+rVV10 finite-difference Γ-point phonons with their ground state (11 atoms, 72 k-points): 30 s on 16 vCPUs (AMD EPYC).", "r²SCAN DFPT permittivity and Born charges with their ground state (11 atoms, 72 k-points, further k-points of its own for the field's response): 6 s on 16 vCPUs (AMD EPYC).", "Together these used 9.6 vCPU-minutes."]}}